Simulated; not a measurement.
{"formula": "Rb2Ag(SCN)3", "space_group": "P2_1/c", "property": "orbital make-up of the electronic states", "method": {"name": "r²SCAN, with Löwdin's projections of the states", "program": "our DFT code", "known_error": "In our tests on 61 crystals, our DFT code and VASP agreed within 0.05 eV on a centre and 1 point on a share nine times in ten, but another choice of orbitals often changes a share by 10 to 60% of itself, and typically moves a centre by 0.1 eV, or by 0.3 for an early metal's d and 0.7 for a metal's p."}, "notes": ["Our DFT code projects the states on free atoms' orbitals, made orthogonal by Löwdin's method, and our own script averages over energy, so counts and shares are approximate.", "A shell's centre is the mean energy of the middle 80% of its filled states, over all its element's atoms, and its marks are the means around their 10% and 90% points. Its count includes its share of the bonds, so a formally empty shell has one too.", "What a shell has below the lowest energy that is counted, as in the 2s bands of N, O and F, is left out, so its count can be short.", "Energies are from the valence-band top, and states are counted down to −12 eV, or −17 for Rb 4p. A shell may have gaps between its marks, so its centre is a mean and needn't be a level. Weight in a distant band can pull a mark far out, and the centre too.", "The shares of the highest filled and the lowest empty state are means over any states that are degenerate with them. Those within 0.3 eV can differ, since a flatter band nearby can outweigh that state.", "These states are calculated without spin–orbit coupling, which would split Rb 4p.", "The remaining notes are on the crystal's structure and ground state.", "r²SCAN puts Cu's and Ag's filled d levels too high, so such a compound's gap is typically 0.6 to 1.1 eV too narrow, and can close."], "caution": "Some of these results are doubtful; see the notes after them.", "structure": {"cell": {"a": 9.31, "b": 16, "c": 7.802, "beta": 107.76}, "sites": [["Rb", "4e", 0.1406, 0.0079, 0.3223], ["Rb", "4e", 0.3047, 0.1568, 0.956], ["Ag", "4e", 0.2607, 0.7422, 0.2719], ["C", "4e", 0.0135, 0.1883, 0.5721], ["C", "4e", 0.2479, 0.5486, 0.3785], ["C", "4e", 0.4397, 0.1515, 0.4925], ["N", "4e", 0.0702, 0.122, 0.5933], ["N", "4e", 0.1781, 0.5166, 0.463], ["N", "4e", 0.3498, 0.1622, 0.3512], ["S", "4e", 0.063, 0.7179, 0.4551], ["S", "4e", 0.3466, 0.5909, 0.259], ["S", "4e", 0.4379, 0.6354, 0.8082]], "relaxed_in": "r²SCAN", "starting_structure": "a calculated one from the Materials Project"}, "values": {"filled_shells": {"Rb 4p": {"electrons_per_atom": 6.0, "centre_eV": -9.86, "lower_mark_eV": -10.0, "upper_mark_eV": -9.7}, "Ag 4d": {"electrons_per_atom": 9.9, "centre_eV": -2.53, "lower_mark_eV": -3.7, "upper_mark_eV": -0.8}, "C 2p": {"electrons_per_atom": 2.2, "centre_eV": -4.34, "lower_mark_eV": -5.4, "upper_mark_eV": -3.3}, "N 2p": {"electrons_per_atom": 3.7, "centre_eV": -3.44, "lower_mark_eV": -4.9, "upper_mark_eV": -0.8}, "S 3p": {"electrons_per_atom": 4.3, "centre_eV": -2.67, "lower_mark_eV": -6.7, "upper_mark_eV": -0.3}}, "shares_within_0.3_eV_of_the_valence_band_top_percent": {"S 3p": 56, "Ag 4d": 22, "N 2p": 19, "the rest": 2}, "shares_within_0.3_eV_of_the_conduction_band_bottom_percent": {"N 2p": 9, "C 2p": 9, "S 3p": 5, "the rest": 77}, "shares_of_the_highest_filled_state_percent": {"S 3p": 58, "Ag 4d": 22, "N 2p": 19, "the rest": 1}, "shares_of_the_lowest_empty_state_percent": {"N 2p": 5, "S 3p": 4, "C 2p": 4, "the rest": 86}}, "ground_state": {"method": "r²SCAN", "program": "our DFT code", "energy_above_hull_meV_per_atom": 121, "magnetic_order": "none"}, "notes_on_the_results": {"notes": ["The highest energy at which Rb 4p holds most of the states is −9.65 eV, and the next band begins 2.65 eV above that.", "The rest of the states lies in shells that aren't named, such as most elements' outer s, or in no orbital, as between the atoms. At the conduction-band bottom it is so large that the named shells are a poor description. Most metals' empty p shells aren't projected on, so their neighbours' counts and shares take in part of that weight."]}, "run_times": {"this_property": ["Our DFT code, r²SCAN single point with density of states (48 atoms, 36 k-points, 224-point k-mesh for the density of states): 4.6 min on 16 vCPUs (AMD EPYC)."]}}